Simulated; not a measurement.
{"formula": "KNaGdTaO5", "space_group": "P4/nmm", "property": "electronic permittivity and Born charges", "method": {"name": "HSE06 perturbation theory, with the ions held, on the structure from r²SCAN, in its magnetic order", "program": "dft", "known_error": "In our tests of HSE06 on 15 magnetic insulators, beside four in which it gave no value or didn't finish, the electronic permittivity was typically 6% from the measured one, and no crystal's mean error was much over 10%, except in two compounds of Eu, whose values were 20 and 51% too high."}, "notes": ["The indices and the reflectance, at normal incidence, hold well below the gap and above the vibrations, and the polarisability is by Clausius and Mossotti's relation. A single permittivity is a mean over directions, and the single index and the reflectance follow from the mean electronic permittivity. The principal indices are listed lowest first, and the birefringence is their spread.", "Tensors have x along a and y in the plane of a and b, and a Born tensor is that of the atom at its site's listed position, with a row for each direction of the field. An element's sites are numbered in the structure's order.", "The structure's stability wasn't tested in HSE06.", "The values leave out spin–orbit coupling.", "The remaining notes are on the crystal's structure and ground state.", "In a wide-gap oxide of Ti, V, Nb, Ta, Mo or W, the gap in r²SCAN is typically 0 to 15% below the measured edge of absorption, by our tests.", "r²SCAN can choose the wrong magnetic order, or give one to a crystal that really has none."], "caution": "The crystal's structure or ground state is in some doubt; see the notes after the results.", "structure": {"origin_choice": 2, "cell": {"a": 5.666, "c": 8.215}, "sites": [["K", "2a", 0.75, 0.25, 0], ["Na", "2c", 0.25, 0.25, 0.2413], ["Gd", "2b", 0.75, 0.25, 0.5], ["Ta", "2c", 0.25, 0.25, 0.7394], ["O", "2c", 0.25, 0.25, 0.9641], ["O", "8j", 0.018, 0.018, 0.6677]], "relaxed_in": "r²SCAN", "starting_structure": "a calculated one from the Materials Project"}, "values": {"electronic_permittivity": 3.16, "refractive_index": 1.78, "principal_refractive_indices": [1.746, 1.793, 1.793], "birefringence": 0.047, "reflectance_below_the_gap": 0.078, "electronic_polarisability_Å3_per_formula_unit": 13.2, "electronic_permittivity_tensor": [[3.21, 0, 0], [0, 3.21, 0], [0, 0, 3.05]], "born_charges_e": [{"site": "K", "mean": 1.23, "tensor": [[1.18, 0, 0], [0, 1.18, 0], [0, 0, 1.31]]}, {"site": "Na", "mean": 1.18, "tensor": [[1.19, 0, 0], [0, 1.19, 0], [0, 0, 1.17]]}, {"site": "Gd", "mean": 3.75, "tensor": [[3.97, 0, 0], [0, 3.97, 0], [0, 0, 3.31]]}, {"site": "Ta", "mean": 4.29, "tensor": [[4.71, 0, 0], [0, 4.71, 0], [0, 0, 3.45]]}, {"site": "O1", "mean": -1.82, "tensor": [[-1.15, 0, 0], [0, -1.15, 0], [0, 0, -3.15]]}, {"site": "O2", "mean": -2.16, "tensor": [[-2.48, -0.25, -0.6], [-0.25, -2.48, -0.6], [-0.32, -0.32, -1.52]]}]}, "ground_state": {"method": "r²SCAN", "program": "dft", "energy_above_hull_meV_per_atom": 0, "magnetic_order": "ferromagnetic", "kind_of_order_is_decided_in_this_method": false}, "notes_on_the_results": {"notes": ["The remaining notes are on the crystal's structure and ground state.", "The magnetic order is undecided, since the lowest states are too close to rank with confidence.", "The gap depends on the order: in r²SCAN and on the same k-points, another state, with opposed spins and no net moment, has a gap that is 0.31 eV wider."]}, "run_times": {"this_property": ["HSE06 single point (18 atoms, 18 k-points, spin-polarised): 30 s on 16 vCPUs (Intel Xeon).", "HSE06 DFPT permittivity and Born charges with their ground state (18 atoms, 18 k-points, further k-points of its own for the field's response, spin-polarised): 5.7 min on 32 vCPUs (Intel Xeon).", "Together these used 3.2 vCPU-hours."]}}